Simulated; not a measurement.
{"material": "amorphous Hf₇₅Si₁₇La₈ oxide", "family": "amorphous high-κ oxides", "design": {"base": "Hf", "second": "La", "second_percent": 8, "third": "Si", "third_percent": 17, "fourth": null, "fourth_percent": 0, "nitrogen": 0}, "nominal_atomic_percent": {"Hf": 25.34, "La": 2.7, "O": 66.22, "Si": 5.74}, "method": "One cell of this glass, which learned potentials quenched from the melt and DFT then relaxed. One cell's values scatter about the glass's. Springs kept the hot anions from pairing. So fast a quench leaves more disorder than a real glass has, and the composition may really crystallise or unmix. VASP then calculated the cells in r²SCAN+rVV10 at one k-point, without spin. A cell counts as relaxed if no force is over 0.15 eV/Å. A learned potential proposes how the ions follow a strain or a field, and directions in which it slides are pinned. That can leave one cell's modulus a fifth too high. The moduli are Voigt's averages, an upper bound. Neighbours are counted within 1.32 times the cation's usual distance to its three nearest anions, and their means are over the cations. The mean bond length averages each kind of bond's median. The formation energy is from the elements' crystals and molecules, whose runs had their own cutoff and k-meshes, with no correction. The electrons' responses are plain r²SCAN's. The spectrum is of independent electrons on a finer mesh, with the empty bands raised by HSE06's shift. Tauc's line is fitted where α is 30,000 to 200,000 per cm, and no gap is given where it ends well below the cells' lowest transitions. The index is at 633 nm, from ε∞ in a finite field, with that spectrum's dispersion.", "check_against_measurements": {"summary": "Against measurements on dense films and bulk glasses of oxides and oxynitrides, this method's mean error, and its root-mean-square error in a change, were: density 1% low and 5% (45 cases); Young's modulus 18% low and 21% (29 cases); index 1% high and 3% (34 cases); dielectric constant κ 3% low and 37% (76 cases); Tauc gap 13% low and 23% (31 cases, and 1 with no value). Over amorphous materials of all sorts, they were 1% high and 2% for 50 bond lengths, and 1% high and 13% for 53 coordination numbers. No formation energy or thermal conductivity was compared.", "properties": {"density": {"bar": "met", "least_change_taken_as_resolved": "12%"}, "Young's modulus": {"bar": "missed, with an error in a change of 21% (23% among films), against a bar of 11% and 64% for predicting no change", "least_change_taken_as_resolved": "26%"}, "refractive index": {"bar": "missed, with an error in a change of 4.1% among films, against a bar of 3.5% and 19% for predicting no change", "least_change_taken_as_resolved": "7%"}, "dielectric constant κ": {"bar": "missed, with an error in a change of 37% (45% among films), against a bar of 15% and 90% for predicting no change", "least_change_taken_as_resolved": "57%"}, "Tauc gap": {"bar": "missed, with an error in a change of 23%, against a bar of 9% and 39% for predicting no change", "least_change_taken_as_resolved": "26%"}, "mean bond length": {"bar": "missed, with an error in a change of 2.7% among films, against a bar of 2% and 22% for predicting no change", "least_change_taken_as_resolved": "4%"}, "mean coordination number": {"bar": "missed, with an error in a change of 13% (15% among films), against a bar of 10% and 69% for predicting no change", "least_change_taken_as_resolved": "17%"}}}, "atoms_in_the_cell": {"Hf": 25, "La": 2, "O": 65, "Si": 6}, "density_g_per_cm3": 8.271, "youngs_modulus_gpa": 143.431, "mean_coordination": 6.242, "mean_bond_length_angstrom": 2.104, "formation_energy_ev_per_atom": -3.605, "bulk_modulus_gpa": 135.134, "shear_modulus_gpa": 54.203, "failures": [], "structure_from_the_learned_potential": {"cubic_cell_side_angstrom": 10.647, "positions_angstrom": {"Hf": [[8.104, 5.729, 2.598], [0.919, 7.745, 6.717], [6.785, 2.69, 3.389], [7.592, 8.12, 10.399], [4.09, 7.564, 8.303], [7.644, 2.17, 6.492], [5.606, 5.292, 5.522], [4.956, 0.182, 8.227], [2.664, 4.072, 1.218], [4.39, 0.637, 2.025], [9.291, 2.82, 0.806], [6.004, 2.265, 10.171], [0.113, 9.461, 1.462], [0.491, 6.533, 2.966], [3.173, 7.823, 1.108], [0.802, 1.793, 6.9], [9.298, 8.859, 4.657], [7.206, 7.775, 7.054], [3.467, 3.922, 8.721], [3.996, 2.42, 5.471], [2.089, 4.878, 5.985], [9.474, 5.555, 5.964], [1.891, 9.973, 4.39], [5.655, 10.077, 4.911], [5.513, 5.649, 10.618]], "La": [[9.094, 0.144, 9.068], [0.36, 6.371, 9.94]], "O": [[9.019, 7.049, 3.885], [7.515, 6.017, 5.854], [5.83, 2.083, 1.515], [2.701, 8.46, 5.612], [0.376, 8.647, 3.418], [5.113, 0.496, 10.217], [0.179, 2.195, 3.374], [9.571, 8.585, 0.053], [9.412, 7.628, 6.41], [0.703, 8.664, 8.488], [5.506, 6.647, 7.03], [3.821, 10.443, 3.863], [4.813, 2.179, 3.697], [10.411, 0.943, 0.956], [4.51, 2.25, 8.478], [8.147, 1.443, 2.284], [9.859, 4.815, 3.78], [4.642, 0.633, 6.244], [2.699, 1.985, 1.718], [9.477, 1.385, 7.003], [1.835, 5.213, 2.531], [1.131, 7.633, 1.272], [8.41, 4.099, 7.416], [0.133, 5.846, 7.484], [4.019, 4.246, 6.664], [2.561, 3.506, 4.681], [2.552, 6.584, 7.301], [7.429, 9.947, 0.611], [4.433, 5.615, 8.959], [7.021, 1.025, 4.966], [0.129, 3.596, 5.734], [6.871, 1.105, 8.034], [2.037, 4.585, 10.073], [8.074, 1.904, 10.195], [0.282, 9.577, 5.729], [5.493, 9.055, 7.375], [4.07, 9.506, 1.291], [2.028, 1.021, 5.579], [6.048, 3.295, 5.71], [5.598, 7.621, 9.884], [4.469, 3.703, 0.018], [1.009, 0.593, 8.514], [2.784, 7.851, 3.205], [8.552, 2.943, 4.678], [6.454, 4.836, 3.623], [8.114, 6.387, 8.888], [6.802, 4.234, 9.623], [8.012, 3.837, 1.929], [6.219, 10.376, 2.885], [3.19, 9.683, 8.462], [8.868, 9.68, 2.757], [9.431, 4.271, 9.921], [7.454, 9.099, 5.494], [5.163, 8.089, 4.561], [7.836, 8.961, 8.588], [3.711, 5.987, 4.872], [1.559, 9.868, 0.043], [0.807, 6.328, 5.092], [0.673, 3.157, 1.164], [9.794, 6.042, 1.502], [1.351, 0.152, 2.612], [4.065, 5.963, 1.283], [2.751, 7.461, 9.848], [7.086, 6.571, 1.08], [1.851, 3.361, 7.554]], "Si": [[10.086, 3.279, 4.267], [7.649, 10.558, 2.104], [1.006, 1.677, 1.956], [8.214, 4.732, 8.928], [1.691, 9.839, 9.102], [3.645, 7.573, 4.535]]}}, "structure_relaxed_by_dft": {"cubic_cell_side_angstrom": 10.609, "positions_angstrom": {"Hf": [[8.055, 5.736, 2.607], [0.901, 7.724, 6.7], [6.763, 2.691, 3.378], [7.555, 8.102, 10.354], [4.077, 7.526, 8.279], [7.598, 2.157, 6.493], [5.561, 5.261, 5.505], [4.9, 0.175, 8.207], [2.687, 4.053, 1.222], [4.412, 0.615, 1.915], [9.27, 2.835, 0.837], [6.01, 2.247, 10.101], [0.113, 9.411, 1.473], [0.481, 6.514, 2.968], [3.172, 7.748, 1.127], [0.787, 1.773, 6.868], [9.26, 8.858, 4.656], [7.174, 7.755, 7.019], [3.444, 3.909, 8.683], [3.96, 2.381, 5.441], [2.07, 4.851, 5.952], [9.423, 5.541, 5.916], [1.905, 9.94, 4.37], [5.639, 10.07, 4.827], [5.516, 5.609, 10.578]], "La": [[9.087, 0.148, 9.086], [0.367, 6.353, 9.904]], "O": [[8.991, 7.024, 3.907], [7.474, 5.994, 5.826], [5.858, 2.083, 1.491], [2.694, 8.43, 5.614], [0.37, 8.618, 3.431], [4.968, 0.538, 10.235], [0.146, 2.185, 3.331], [9.533, 8.567, 0.057], [9.37, 7.621, 6.382], [0.685, 8.639, 8.478], [5.473, 6.619, 6.997], [3.806, 10.389, 3.803], [4.823, 2.103, 3.686], [10.377, 0.934, 0.915], [4.473, 2.232, 8.406], [8.163, 1.463, 2.295], [9.822, 4.803, 3.755], [4.636, 0.589, 6.217], [2.707, 1.947, 1.69], [9.425, 1.377, 6.999], [1.83, 5.207, 2.513], [1.123, 7.607, 1.276], [8.375, 4.082, 7.38], [0.102, 5.833, 7.453], [3.989, 4.221, 6.631], [2.56, 3.493, 4.621], [2.522, 6.537, 7.28], [7.418, 9.972, 0.561], [4.423, 5.592, 8.929], [7.039, 1.009, 4.951], [0.137, 3.576, 5.705], [6.812, 1.139, 8.085], [2.04, 4.576, 10.051], [8.075, 1.928, 10.175], [0.284, 9.587, 5.727], [5.482, 9.005, 7.428], [4.142, 9.381, 1.303], [2.067, 1.035, 5.565], [6.013, 3.263, 5.689], [5.576, 7.582, 9.85], [4.469, 3.67, 10.609], [1.016, 0.597, 8.494], [2.753, 7.831, 3.207], [8.506, 2.97, 4.688], [6.401, 4.821, 3.614], [8.075, 6.373, 8.862], [6.778, 4.207, 9.563], [7.967, 3.855, 1.925], [6.216, 10.357, 2.834], [3.167, 9.627, 8.429], [8.833, 9.636, 2.733], [9.407, 4.276, 9.896], [7.404, 9.069, 5.461], [5.155, 8.061, 4.543], [7.832, 8.937, 8.552], [3.681, 5.964, 4.857], [1.587, 9.838, 0.076], [0.797, 6.311, 5.078], [0.698, 3.15, 1.149], [9.732, 6.043, 1.501], [1.322, 0.152, 2.616], [4.062, 5.892, 1.287], [2.732, 7.418, 9.828], [7.051, 6.566, 1.078], [1.832, 3.333, 7.521]], "Si": [[10.04, 3.268, 4.245], [7.65, 10.551, 2.068], [1.012, 1.66, 1.922], [8.198, 4.72, 8.889], [1.683, 9.803, 9.095], [3.632, 7.549, 4.529]]}}, "run_times": ["melt and quench on the learned potential PET-MAD-S 1.6 (with VASP's single points, to correct its pressure), 6 runs (98 to 100 atoms): 8,262 to 12,620 s each on 4 vCPUs (AMD EPYC).", "r²SCAN+rVV10 relaxation in VASP, 6 runs (98 to 100 atoms): 556 to 9,667 s each on 16 vCPUs (AMD EPYC).", "r²SCAN response to a field in VASP, 4 runs (98 to 100 atoms): 1,251 to 2,373 s each on 16 vCPUs (AMD EPYC, Intel Xeon).", "r²SCAN+rVV10 force constants in VASP, 4 runs (98 to 100 atoms): 762 to 912 s each on 16 vCPUs (AMD EPYC).", "r²SCAN+rVV10 elastic constants in VASP, 6 runs (98 to 100 atoms): 987 to 1,738 s each on 16 vCPUs (AMD EPYC, Intel Xeon).", "HSE06 levels in VASP, 4 runs (98 to 100 atoms): 201 to 337 s each on 16 vCPUs (AMD EPYC, Intel Xeon).", "r²SCAN optical spectrum in VASP, 4 runs (98 to 100 atoms): 636 to 1,191 s each on 16 vCPUs (AMD EPYC, Intel Xeon)."]}